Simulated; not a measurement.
{"material": "amorphous Hf₆₉La₁₇Al₁₄ oxynitride with 27% N", "family": "amorphous high-κ oxides", "design": {"base": "Hf", "second": "La", "second_percent": 17, "third": "Al", "third_percent": 14, "fourth": null, "fourth_percent": 0, "nitrogen": 27}, "nominal_atomic_percent": {"Al": 5.33, "Hf": 26.28, "La": 6.47, "N": 16.72, "O": 45.2}, "method": "One cell of this glass, which learned potentials quenched from the melt and DFT then relaxed. One cell's values scatter about the glass's. Springs kept the hot anions from pairing. So fast a quench leaves more disorder than a real glass has, and the composition may really crystallise or unmix. VASP then calculated the cells in r²SCAN+rVV10 at one k-point, without spin. A cell counts as relaxed if no force is over 0.15 eV/Å. A learned potential proposes how the ions follow a strain or a field, and directions in which it slides are pinned. That can leave one cell's modulus a fifth too high. The moduli are Voigt's averages, an upper bound. Neighbours are counted within 1.32 times the cation's usual distance to its three nearest anions, and their means are over the cations. The mean bond length averages each kind of bond's median. The formation energy is from the elements' crystals and molecules, whose runs had their own cutoff and k-meshes, with no correction. The electrons' responses are plain r²SCAN's. The spectrum is of independent electrons on a finer mesh, with the empty bands raised by HSE06's shift. Tauc's line is fitted where α is 30,000 to 200,000 per cm, and no gap is given where it ends well below the cells' lowest transitions. The index is at 633 nm, from ε∞ in a finite field, with that spectrum's dispersion.", "check_against_measurements": {"summary": "Against measurements on dense films and bulk glasses of oxides and oxynitrides, this method's mean error, and its root-mean-square error in a change, were: density 1% low and 5% (45 cases); Young's modulus 18% low and 21% (29 cases); index 1% high and 3% (34 cases); dielectric constant κ 3% low and 37% (76 cases); Tauc gap 13% low and 23% (31 cases, and 1 with no value). Over amorphous materials of all sorts, they were 1% high and 2% for 50 bond lengths, and 1% high and 13% for 53 coordination numbers. No formation energy or thermal conductivity was compared.", "properties": {"density": {"bar": "met", "least_change_taken_as_resolved": "12%"}, "Young's modulus": {"bar": "missed, with an error in a change of 21% (23% among films), against a bar of 11% and 64% for predicting no change", "least_change_taken_as_resolved": "26%"}, "refractive index": {"bar": "missed, with an error in a change of 4.1% among films, against a bar of 3.5% and 19% for predicting no change", "least_change_taken_as_resolved": "7%"}, "dielectric constant κ": {"bar": "missed, with an error in a change of 37% (45% among films), against a bar of 15% and 90% for predicting no change", "least_change_taken_as_resolved": "57%"}, "Tauc gap": {"bar": "missed, with an error in a change of 23%, against a bar of 9% and 39% for predicting no change", "least_change_taken_as_resolved": "26%"}, "mean bond length": {"bar": "missed, with an error in a change of 2.7% among films, against a bar of 2% and 22% for predicting no change", "least_change_taken_as_resolved": "4%"}, "mean coordination number": {"bar": "missed, with an error in a change of 13% (15% among films), against a bar of 10% and 69% for predicting no change", "least_change_taken_as_resolved": "17%"}}}, "atoms_in_the_cell": {"Al": 6, "Hf": 26, "La": 7, "N": 17, "O": 46}, "density_g_per_cm3": 8.24, "youngs_modulus_gpa": 140.793, "mean_coordination": 5.974, "mean_bond_length_angstrom": 2.179, "formation_energy_ev_per_atom": -3.095, "static_dielectric_constant": 22.787, "refractive_index": 2.212, "tauc_gap_ev": 3.95, "bulk_modulus_gpa": 130.251, "shear_modulus_gpa": 53.337, "electronic_dielectric_constant": 4.68, "hse06_gap_between_levels_at_gamma_ev": 3.938, "failures": [], "structure_from_the_learned_potential": {"cubic_cell_side_angstrom": 11.089, "positions_angstrom": {"Al": [[8.924, 10.756, 1.784], [8.039, 8.633, 3.746], [7.198, 0.008, 4.621], [2.637, 6.58, 9.349], [10.211, 9.102, 5.862], [0.325, 5.763, 3.483]], "Hf": [[3.261, 2.773, 7.115], [8.828, 1.566, 10.463], [5.202, 0.13, 7.883], [3.47, 9.92, 0.219], [8.922, 1.541, 6.788], [7.558, 9.199, 6.93], [1.515, 7.233, 0.678], [4.91, 8.338, 5.411], [6.671, 5.465, 3.143], [10.497, 0.514, 4.068], [3.248, 1.48, 10.132], [7.399, 4.966, 10.933], [5.222, 5.871, 7.603], [2.883, 0.242, 5.217], [2.568, 9.298, 8.302], [6.397, 3.006, 8.968], [4.485, 7.501, 1.793], [4.152, 4.743, 0.053], [0.155, 10.152, 11.058], [9.561, 3.253, 1.863], [1.004, 6.348, 6.4], [9.451, 7.265, 1.512], [0.473, 0.508, 7.821], [0.366, 3.261, 5.253], [1.646, 8.698, 3.637], [10.574, 7.909, 8.887]], "La": [[11.04, 3.902, 9.331], [6.139, 2.688, 5.226], [6.014, 1.995, 1.672], [8.637, 5.4, 6.663], [3.42, 5.078, 4.387], [1.537, 1.927, 1.911], [7.385, 8.965, 10.553]], "N": [[2.652, 8.211, 10.251], [0.52, 9.84, 8.954], [6.618, 9.302, 4.815], [8.721, 3.647, 10.226], [8.377, 8.987, 1.771], [10.95, 1.252, 5.965], [4.134, 5.628, 9.309], [8.332, 1.441, 1.403], [1.725, 6.905, 4.581], [5.803, 3.627, 10.876], [4.343, 1.201, 6.237], [10.652, 2.468, 3.396], [3.735, 10.638, 9.295], [10.815, 8.075, 11.049], [1.839, 0.232, 0.136], [4.593, 2.118, 8.666], [2.68, 8.667, 1.816]], "O": [[6.392, 7.441, 6.91], [2.208, 7.262, 7.821], [4.707, 4.126, 6.637], [6.848, 5.123, 8.642], [10.634, 5.383, 5.117], [10.638, 5.957, 8.152], [10.025, 1.487, 8.724], [5.272, 8.953, 0.681], [7.698, 4.29, 1.838], [6.515, 9.762, 8.561], [8.314, 6.762, 11.029], [2.888, 3.161, 0.18], [9.998, 3.467, 6.794], [9.296, 10.639, 10.775], [8.103, 6.878, 3.15], [1.784, 1.979, 8.491], [1.443, 5.712, 10.322], [10.248, 5.227, 2.115], [0.054, 9.599, 4.507], [7.136, 1.211, 9.485], [2.292, 2.365, 5.29], [1.43, 4.341, 3.576], [4.299, 9.47, 6.986], [10.824, 2.61, 0.425], [6.003, 0.912, 3.707], [4.103, 6.592, 6.07], [9.409, 10.392, 6.796], [7.14, 4.894, 4.968], [1.631, 0.318, 3.627], [8.85, 8.141, 5.39], [1.766, 4.447, 6.662], [4.426, 0.706, 0.569], [8.721, 8.235, 8.473], [3.394, 9.437, 4.481], [1.901, 10.575, 6.755], [8.7, 10.525, 3.705], [10.711, 10.898, 1.935], [6.995, 0.211, 6.532], [8.375, 1.557, 4.882], [5.13, 6.952, 3.602], [0.307, 7.37, 2.495], [0.055, 8.102, 6.873], [7.458, 2.934, 7.2], [5.223, 3.916, 3.225], [3.126, 5.98, 1.457], [5.713, 6.032, 1.038]]}}, "structure_relaxed_by_dft": {"cubic_cell_side_angstrom": 11.08, "positions_angstrom": {"Al": [[8.908, 10.735, 1.771], [8.034, 8.619, 3.745], [7.177, 11.078, 4.616], [2.651, 6.576, 9.339], [10.207, 9.086, 5.874], [0.336, 5.782, 3.491]], "Hf": [[3.254, 2.772, 7.101], [8.81, 1.569, 10.442], [5.21, 0.14, 7.906], [3.477, 9.932, 0.221], [8.921, 1.552, 6.792], [7.549, 9.188, 6.926], [1.535, 7.224, 0.683], [4.902, 8.316, 5.406], [6.67, 5.47, 3.125], [10.437, 0.518, 4.074], [3.21, 1.497, 10.115], [7.39, 4.977, 10.894], [5.208, 5.868, 7.581], [2.895, 0.227, 5.211], [2.583, 9.278, 8.289], [6.368, 3.023, 8.95], [4.498, 7.512, 1.808], [4.123, 4.753, 0.068], [0.147, 10.143, 11.067], [9.549, 3.243, 1.869], [1.026, 6.35, 6.388], [9.462, 7.244, 1.523], [0.47, 0.476, 7.811], [0.376, 3.269, 5.259], [1.631, 8.737, 3.619], [10.562, 7.88, 8.89]], "La": [[11.044, 3.868, 9.288], [6.144, 2.69, 5.217], [5.994, 2.001, 1.657], [8.627, 5.432, 6.658], [3.421, 5.055, 4.361], [1.527, 1.91, 1.916], [7.377, 8.941, 10.548]], "N": [[2.662, 8.206, 10.235], [0.53, 9.805, 8.949], [6.611, 9.286, 4.814], [8.695, 3.636, 10.177], [8.359, 8.959, 1.782], [10.953, 1.269, 5.953], [4.163, 5.63, 9.308], [8.321, 1.438, 1.413], [1.718, 6.921, 4.56], [5.782, 3.647, 10.86], [4.343, 1.198, 6.244], [10.646, 2.473, 3.397], [3.716, 10.646, 9.283], [10.813, 8.063, 11.045], [1.815, 0.243, 0.13], [4.57, 2.122, 8.658], [2.676, 8.668, 1.801]], "O": [[6.376, 7.434, 6.897], [2.232, 7.242, 7.804], [4.711, 4.111, 6.635], [6.845, 5.14, 8.635], [10.632, 5.384, 5.117], [10.644, 5.938, 8.157], [10.01, 1.465, 8.716], [5.275, 8.96, 0.68], [7.7, 4.294, 1.818], [6.516, 9.741, 8.566], [8.33, 6.758, 11.014], [2.871, 3.168, 0.2], [9.99, 3.476, 6.817], [9.267, 10.628, 10.79], [8.119, 6.863, 3.163], [1.76, 1.993, 8.487], [1.473, 5.694, 10.318], [10.24, 5.228, 2.133], [0.027, 9.602, 4.509], [7.103, 1.216, 9.463], [2.31, 2.36, 5.261], [1.426, 4.343, 3.568], [4.308, 9.467, 6.981], [10.786, 2.591, 0.418], [5.991, 0.92, 3.698], [4.084, 6.57, 6.052], [9.433, 10.395, 6.806], [7.132, 4.895, 4.958], [1.647, 0.271, 3.614], [8.841, 8.126, 5.407], [1.775, 4.432, 6.641], [4.386, 0.728, 0.587], [8.709, 8.2, 8.444], [3.396, 9.404, 4.479], [1.895, 10.55, 6.742], [8.667, 10.499, 3.7], [10.696, 10.881, 1.946], [6.999, 0.201, 6.519], [8.39, 1.537, 4.876], [5.145, 6.952, 3.611], [0.311, 7.381, 2.487], [0.065, 8.083, 6.878], [7.449, 2.938, 7.189], [5.225, 3.914, 3.196], [3.14, 5.986, 1.492], [5.722, 6.048, 1.049]]}}, "run_times": ["melt and quench on the learned potential PET-MAD-S 1.6 (with VASP's single points, to correct its pressure), 6 runs (97 to 102 atoms): 6,391 to 7,101 s each on 4 vCPUs (AMD EPYC).", "r²SCAN+rVV10 relaxation in VASP, 6 runs (97 to 102 atoms): 610 to 4,724 s each on 16 vCPUs (AMD EPYC, Intel Xeon).", "r²SCAN response to a field in VASP, 4 runs (97 to 102 atoms): 1,255 to 3,319 s each on 16 vCPUs (AMD EPYC, Intel Xeon).", "r²SCAN+rVV10 force constants in VASP, 4 runs (97 to 102 atoms): 788 to 1,340 s each on 16 vCPUs (AMD EPYC, Intel Xeon).", "r²SCAN+rVV10 elastic constants in VASP, 6 runs (97 to 102 atoms): 1,219 to 5,715 s each on 16 vCPUs (AMD EPYC, Intel Xeon).", "HSE06 levels in VASP, 4 runs (97 to 102 atoms): 257 to 1,133 s each on 16 vCPUs (AMD EPYC).", "r²SCAN optical spectrum in VASP, 4 runs (97 to 102 atoms): 1,088 to 1,306 s each on 16 vCPUs (AMD EPYC)."]}